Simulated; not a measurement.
{"formula": "La6C2N", "space_group": "C2/m", "property": "plasma frequency and Fermi velocity", "method": {"name": "r²SCAN+rVV10", "program": "The DFT code and BoltzTraP2 26.3.1", "known_error": "In our tests on 28 metals, its plasma frequencies missed the measured ones by 13% in the median and were mostly too high, most of all in the magnets Fe and FeSn, at 1.7 and 2.6 times the measured."}, "notes": ["BoltzTraP2 interpolated the bands from 5007 irreducible k-points. The sums over the Fermi surface are at 300 K, without spin–orbit coupling. The plasma frequency is Drude's, unscreened. All electrons are taken to have one mean free path λ, which isn't calculated. Correlations that make electrons heavier are left out.", "These are the figures of the magnetic order that is given, and can change much with that order."], "caution": "The crystal's structure or ground state is in some doubt; see the notes after the results.", "values": {"plasma_frequency_eV": 2.54, "rms_fermi_velocity_1e5_m_per_s": 3.15, "resistivity_times_mean_free_path_1e-16_ohm_m2": 26.2, "lowest_plasma_frequency_eV": 1.94, "highest_plasma_frequency_eV": 2.88, "resistivity_times_mean_free_path_along_best_axis_1e-16_ohm_m2": 20.6, "resistivity_times_mean_free_path_along_worst_axis_1e-16_ohm_m2": 41.2, "spin_polarisation_of_current_percent": -9}, "structure": {"cell": {"a": 18.293, "b": 3.713, "c": 7.639, "beta": 110.73}, "sites": [["La", "4i", 0.1463, 0, 0.0858], ["La", "4i", 0.183, 0, 0.5809], ["La", "4i", 0.4856, 0, 0.7586], ["C", "4i", 0.336, 0, 0.6672], ["N", "2a", 0, 0, 0]], "relaxed_in": "r²SCAN+rVV10", "starting_structure": "a calculated one from the Alexandria database"}, "ground_state": {"method": "r²SCAN+rVV10", "program": "dft", "energy_above_hull_meV_per_atom": 3, "magnetic_order": "ferromagnetic", "kind_of_order_is_decided_in_this_method": false}, "notes_on_the_results": {"notes": ["The plasma frequency is 2.88 eV along b, 2.69 at 21° from [101] and 1.94 at 24° from c, with a root mean square of 2.54.", "The resistivity times λ is 20.6 × 10⁻¹⁶ Ω m² along b, 24.0 at 23° from [101] and 41.2 at 24° from [10−1], with a harmonic mean of 26.2.", "The mean plasma frequency is 1.71 eV for the majority spin and 1.87 eV for the minority spin, which add in squares. In these sums the two spins have 0.35 and 0.32 states per eV and atom, with root-mean-square velocities of 2.95 and 3.34 × 10⁵ m/s. With one relaxation time, the current's spin polarisation is 9%, in favour of the minority spin.", "The remaining notes are on the crystal's structure and ground state.", "The magnetic order is undecided, since a rougher run with opposed spins, which are slight within the atomic spheres, ended near or below parallel spins and wasn't followed up. DFT often gives a metal weak moments that the real one lacks, so this one's may not be real."]}, "run_times": {"this_property": ["r²SCAN+rVV10 single point with band energies, 14 runs (9 atoms, 405 k-points, spin-polarised): from 52 s (bands at 238 k-points) to 99 s (bands at 1,001 k-points) on 16 vCPUs (AMD EPYC), summing to 18 min.", "BoltzTraP2, band interpolation and Boltzmann transport, 4 runs (9 atoms): from 4 s (11 bands, 112 irreducible k-points) to 18 s (11 bands, 1,897 irreducible k-points) on 4 vCPUs (AMD EPYC), summing to 32 s.", "BoltzTraP2, band interpolation and Boltzmann transport (9 atoms, 12 bands, 5,007 irreducible k-points): 61 s on 32 vCPUs (Intel Xeon).", "Together these used 5.3 vCPU-hours."]}}